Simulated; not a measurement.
{"formula": "BaMgCo2F8", "space_group": "P-1", "property": "band gap", "method": {"name": "HSE06, without phonons or spin–orbit coupling", "program": "dft", "known_error": "In our tests on 44 magnetic insulators of 3d metals, HSE06 missed the measured gap, mostly an edge of absorption, by 0.7 eV on average, and was usually too wide."}, "notes": ["Whether the gap is direct is judged in the zone of the magnetic cell, which is twice as large as the crystal's primitive cell and folds its bands.", "Excitations within a partly filled d shell can absorb light far below this gap.", "The remaining notes are on the crystal's structure and ground state.", "r²SCAN+U can choose the wrong magnetic order, or give one to a crystal that really has none."], "values": {"band_gap_eV": 4.86, "gap_type": "direct", "least_direct_gap_eV": 4.86, "sizes_of_the_largest_moments_within_atomic_spheres_μB": {"Co": 2.59}}, "structure": {"cell": {"a": 4.489, "b": 4.93, "c": 7.709, "alpha": 94.31, "beta": 92.99, "gamma": 92.76}, "sites": [["Ba", "1a", 0, 0, 0], ["Mg", "1b", 0, 0, 0.5], ["Co", "2i", 0.4831, 0.5291, 0.6932], ["F", "2i", 0.1448, 0.2294, 0.3194], ["F", "2i", 0.1842, 0.2306, 0.7111], ["F", "2i", 0.3318, 0.7314, 0.4873], ["F", "2i", 0.4512, 0.727, 0.9184]], "relaxed_in": "r²SCAN+U (U = 2.3 eV on Co)", "starting_structure": "a calculated one from the Alexandria database"}, "ground_state": {"method": "r²SCAN+U", "program": "dft", "energy_above_hull_meV_per_atom": 106, "band_gap_eV": 3.86, "magnetic_order": "antiferromagnetic"}, "run_times": {"this_property": ["HSE06 single point (24 atoms, 16 k-points, spin-polarised): 71 s on 16 vCPUs (AMD EPYC)."]}}